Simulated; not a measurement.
{"formula": "HfPt", "space_group": "Cmcm", "property": "relaxed structure and ground state", "method": {"name": "revPBE", "program": "dft", "in_general": "The crystal is relaxed with density functional theory in a plane-wave PAW code, using revPBE, a GGA functional, with spin. DFT starts from a learned potential's guess (PET-MAD or PET-OMat) where that lies near the starting structure, and from the starting structure too where the guess goes far. A few collinear magnetic orders are tried wherever a moment survives, and the relaxation keeps the starting symmetry unless such an order lowers it. All this is at 0 K, for perfectly ordered crystals, without zero-point energy, spin–orbit coupling, a Hubbard U or long-range dispersion forces."}, "values": {"volume_Å3_per_atom": 19.25, "density_g_per_cm3": 16.11, "formation_energy_eV_per_atom": -1.115, "band_gap_eV": 0.0, "magnetic_order": "none"}, "structure": {"cell": {"a": 3.418, "b": 10.407, "c": 4.33}, "sites": [["Hf", "4c", 0, 0.1426, 0.25], ["Pt", "4c", 0, 0.4077, 0.25]], "relaxed_in": "revPBE", "starting_structure": "a calculated one from the Materials Project", "before_relaxation": {"space_group": "Cmcm", "cell": {"a": 3.37, "b": 10.32, "c": 4.263}, "sites": [["Hf", "4c", 0, 0.1423, 0.25], ["Pt", "4c", 0, 0.4069, 0.25]]}}, "notes_on_the_results": {"notes": ["Relaxed HfPt: space group Cmcm, 4 atoms in the primitive cell, 19.25 Å³ per atom, 16.11 g/cm³", "Neighbours: Hf has 7 Pt (1 at 2.76, 4 at 2.81 and 2 at 2.98 Å) and 6 Hf (2 at 3.42 and 4 at 3.55 Å). Pt has 7 Hf (1 at 2.76, 4 at 2.81 and 2 at 2.98 Å) and 2 Pt at 2.89 Å.", "Formation energy: −1.115 eV per atom, from hcp Hf (space group P6_3/mmc) and fcc Pt (space group Fm-3m).", "Magnetism: no moments. No lower state came from starting with parallel spins.", "Band gap (revPBE): none, so it is a metal. The density of states at the Fermi level, averaged over about 0.1 eV, is 0.46 per eV per atom."]}, "run_times": {"this_calculation": ["revPBE single point, 4 runs (4 atoms): from 4 s (420 k-points, light settings) to 12 s (420 k-points, spin-polarised, light settings) on 4 vCPUs, summing to 31 s.", "revPBE relaxation (4 atoms, 540 k-points, 6 steps): 11 s on 4 vCPUs (AMD EPYC).", "revPBE relaxation (4 atoms, 3,000 k-points, 5 steps): 24 s on 16 vCPUs (AMD EPYC).", "revPBE single point with band energies (4 atoms, 576 k-points, bands at 446 k-points): 20 s on 4 vCPUs (Intel Xeon).", "Together these used 11 vCPU-minutes."]}}